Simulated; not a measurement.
{"formula": "ScAg6Al6", "space_group": "Immm", "property": "relaxed structure and formation energy", "method": {"name": "r²SCAN", "program": "dft", "known_error": "On alloys and other crystals with few anions or none in our tests, it missed measured formation enthalpies by 0.05 eV per atom and volumes by 1.5% on average. Its competing phases and elements may have used any of our builds. Put on one zero, their energies agreed within 0.13 meV per atom in nine of ten, but about one magnetic run in fifty ended in another state."}, "notes": ["A learned potential took the relaxation's first steps, and DFT finished it. No distortion of lower symmetry was looked for, except any that an order of spins or orbitals brings, so the crystal may be unstable against one.", "The hull is built from a list of measured and predicted phases of these elements, in the same method. Most of those were relaxed by a learned potential and then loosely by DFT, which in a few left the potential's cell as it was.", "In our tests the cohesive energies of 22 transition metals missed by 0.4 eV per atom on average, and a compound carries its elements' errors in proportion.", "The states at the Fermi level are averaged over about 0.1 eV.", "A label such as Ag1 counts that element's sites, in the structure's order.", "The formation energy is relative to hcp Sc (ferromagnetic in r²SCAN, unlike the real metal; the moments lower that metal by about 40 meV per Sc atom), fcc Ag and fcc Al.", "Our list of phases has no other structure of this formula, so none was compared."], "values": {"formation_energy_eV_per_atom": -0.135, "energy_above_hull_meV_per_atom": 53, "cohesive_energy_eV_per_atom": 3.43, "band_gap_eV": 0.0, "states_at_fermi_level_per_eV_per_atom": 0.27, "unenhanced_sommerfeld_coefficient_mJ_per_K2_per_mol_of_atoms": 0.64, "density_g_per_cm3": 6.43, "volume_Å3_per_atom": 16.96, "magnetic_order": "none", "dimensions_of_bonding": 3, "is_polar": false, "nearest_neighbours_Å": {"Ag–Al": 2.66, "Al–Al": 2.66, "Sc–Ag": 3.0}, "neighbours": {"Sc": "8 Ag (2 at 3.00, 4 at 3.18 and 2 at 3.19 Å) and 12 Al (4 at 3.37 and 8 at 3.48 Å)", "Ag1": "6 Al (4 at 2.78 and 2 at 2.82 Å), 7 Ag (1 at 2.94, 2 at 3.25 and 4 at 3.37 Å) and 1 Sc at 3.00 Å", "Ag2": "6 Al (4 at 2.74 and 2 at 2.81 Å), 7 Ag (1 at 2.88, 2 at 3.03 and 4 at 3.37 Å) and 1 Sc at 3.19 Å", "Ag3": "6 Al (4 at 2.66 and 2 at 2.70 Å), 4 Ag (2 at 3.03 and 2 at 3.25 Å) and 2 Sc at 3.18 Å", "Al1": "4 Al at 2.68 Å, 6 Ag (2 at 2.70, 2 at 2.81 and 2 at 2.82 Å) and 2 Sc at 3.37 Å [distorted icosahedron]", "Al2": "4 Al (2 at 2.66 and 2 at 2.68 Å), 6 Ag (2 at 2.66, 2 at 2.74 and 2 at 2.78 Å) and 2 Sc at 3.48 Å [icosahedron]"}, "lowest_mixture_of_other_formulas": [{"formula": "Ag3Al", "space_group": "R3", "share_of_atoms": 0.462, "formation_energy_eV_per_atom": -0.064, "structure_is_from": "the Materials Project"}, {"formula": "ScAl3", "space_group": "Pm-3m", "share_of_atoms": 0.308, "formation_energy_eV_per_atom": -0.481, "structure_is_from": "the Materials Project"}, {"formula": "AgAl", "space_group": "Pmmn", "share_of_atoms": 0.231, "formation_energy_eV_per_atom": -0.043, "structure_is_from": "Alexandria"}], "energy_above_that_mixture_meV_per_atom": 53}, "structure": {"cell": {"a": 5.324, "b": 8.941, "c": 9.266}, "sites": [["Sc", "2a", 0, 0, 0], ["Ag", "4g", 0, 0.3353, 0], ["Ag", "4i", 0, 0, 0.3443], ["Ag", "4j", 0.5, 0, 0.1877], ["Al", "4h", 0, 0.2693, 0.5], ["Al", "8k", 0.25, 0.25, 0.25]], "relaxed_in": "r²SCAN", "before_relaxation": {"source": "a calculated one from the Alexandria database", "space_group": "Immm", "cell": {"a": 5.343, "b": 9.027, "c": 9.385}, "sites": [["Sc", "2a", 0, 0, 0], ["Ag", "4g", 0, 0.3342, 0], ["Ag", "4i", 0, 0, 0.3432], ["Ag", "4j", 0.5, 0, 0.186], ["Al", "4h", 0, 0.2687, 0.5], ["Al", "8k", 0.25, 0.25, 0.25]]}}, "notes_on_the_results": {"notes": ["No lower state came from starting with parallel or opposed spins."]}, "run_times": {"relaxation_and_ground_state": ["The learned potential PET-MAD, first guess at the structure, which DFT may not use (13 atoms): 16 s on 4 vCPUs (AMD EPYC).", "r²SCAN single point, 6 runs (13 atoms): from 11 s (160 k-points, light settings) to 20 s (160 k-points, spin-polarised, light settings) on 4 vCPUs (AMD EPYC), summing to 92 s.", "r²SCAN single point, 4 runs: from 12 s (13 atoms, 500 k-points) to 27 s (26 atoms, 80 k-points, spin-polarised, light settings) on 16 vCPUs, summing to 78 s.", "r²SCAN relaxation (13 atoms, 180 k-points, 6 steps): 10 s on 16 vCPUs (AMD EPYC).", "r²SCAN single point with band energies (13 atoms, 256 k-points, bands at 228 k-points): 13 s on 16 vCPUs (AMD EPYC).", "Together these used 34 vCPU-minutes."]}}